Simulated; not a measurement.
{"formula": "CdZnS2", "space_group": "P3m1", "property": "electric field gradients and quadrupole couplings", "method": {"name": "r²SCAN", "program": "dft", "known_error": "In our tests on 74 crystals, 83 quadrupole couplings of various elements lay typically 10% from the measured ones, and within 25% four times in five, though small ones can be far off."}, "notes": ["The gradients are for atoms at rest. Vzz is the tensor's principal value of largest size. A coupling is the size of eQVzz/h, for the isotope's tabulated quadrupole moment Q (Stone, IAEA, INDC(NDS)-0833, 2021). A site's number counts its element's sites in the structure's order.", "The remaining notes are on the crystal's structure and ground state.", "The gap in r²SCAN is typically 20 to 30% too narrow, by our tests."], "structure": {"cell": {"a": 3.965, "c": 6.576}, "sites": [["Cd", "1a", 0, 0, 0], ["Zn", "1b", "1/3", "2/3", 0.4932], ["S", "1a", 0, 0, 0.3852], ["S", "1b", "1/3", "2/3", 0.8468]], "relaxed_in": "r²SCAN", "starting_structure": "a calculated one from the Materials Project"}, "values": {"sites": {"Cd": {"Vzz_1e21_V_per_m2": -0.89, "asymmetry": 0.0}, "Zn": {"Vzz_1e21_V_per_m2": -0.84, "asymmetry": 0.0, "Vzz_axis": "along c (towards a neighbouring S)", "isotope": "67Zn", "quadrupole_coupling_size_MHz": 2.48, "highest_NQR_line_MHz": 0.745}, "S1": {"Vzz_1e21_V_per_m2": -1.03, "asymmetry": 0.0, "isotope": "33S", "quadrupole_coupling_size_MHz": 1.72, "highest_NQR_line_MHz": 0.861}, "S2": {"Vzz_1e21_V_per_m2": 2.87, "asymmetry": 0.0, "isotope": "33S", "quadrupole_coupling_size_MHz": 4.82, "highest_NQR_line_MHz": 2.41}}}, "ground_state": {"method": "r²SCAN", "program": "dft", "energy_above_hull_meV_per_atom": 36, "magnetic_order": "none"}, "notes_on_the_results": {"notes": ["The remaining notes are on the crystal's structure and ground state.", "Another structure of this formula, one built by analogy in space group I-42d, lies 28 meV per atom below the crystal."]}, "run_times": {"this_property": ["r²SCAN single point with electric field gradients (4 atoms, 450 k-points): 9 s on 4 vCPUs (AMD EPYC)."]}}